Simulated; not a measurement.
{"material": "amorphous Ti₀.₇Ga₀.₃O₁.₈₅ on Ge", "family": "amorphous insulators on silicon, germanium and other cubic channels", "design": {"channel": "Ge", "host": "Ti", "guest": "Ga", "share": 0.3, "nitrogen": 0}, "what": "one periodic stack of amorphous Ti₀.₇Ga₀.₃O₁.₈₅ and Ge(001), with two interfaces", "formula": "Ga14Ti33Ge88O103", "method": "A stack is periodic, with two abrupt interfaces on Ge(001), and has no native oxide, interlayer, hydrogen or fixed charge. The insulator has just enough extra anions to take the electrons of the faces' cut bonds. The insulator was melted and quenched between the faces by the learned potential PET-MAD, with every mass set to 25 u, under restraints that keep the channel whole, its back bonds free of anions, the anions apart and the film unpolarised. Then r²SCAN relaxed it for up to about eight steps at one k-point, with the channel's inner planes held, and lined up the two sides by the potentials at their atoms. The insulator's edges are medians over 6 cells of the glass alone, which PET-MAD quenched and r²SCAN relaxed. They are from PBE0 with 1/ε∞ of exact exchange, in one snapshot of PET-MAD's zero-point and 300 K vibrations. The channel's edges are HSE06's at r²SCAN's lattice, with the valence edge raised as spin–orbit coupling raises r²SCAN's. The code is our DFT code, but for the channel's lattice and spin–orbit shift and the glass's ε∞, which are VASP's.", "check_against_measurements": {"summary": "This method failed its check, against internal photoemission from one group on 12 channels and photoemission from seven groups on silicon. Between channels, a change in the insulator's conduction edge over the channel's valence edge was 0.68 eV off (root mean square), where 0.5 was allowed and predicting no change gives 0.70. A change of insulator was 0.69 eV off for electrons, against 0.64, and 0.87 for holes, against 0.92. Without silica, both were about twice as far off as predicting no change. Against internal photoemission, the conduction edges of insulators other than silica lay 0.5 eV too low on silicon, on average, and 0.5 eV too high on germanium. Barriers for holes were 0.7 eV too high on average, and Al₂O₃'s and HfO₂'s on silicon 0.9 to 2.3 eV too high. Nine of the alloy channels weren't compared, SiGe among them. The channel's gap, which the barrier for electrons subtracts, is unchecked, as are the density, the permittivity and the bonds.", "properties": {}}, "caveats": ["The potential feels no long-range field, and it sets where the ions near the interface end up, and so the interface's dipole. Melting eight pairs again in r²SCAN moved their mean barriers by up to 0.7 eV, and the standard errors leave that out.", "A stack has a gap if r²SCAN gives it over 0.3 eV at its one k-point. The others are averaged in, and the mean is unsound if they are the majority.", "By our own rule, a cell is partly crystallised if its cations' strongest Bragg peak is over half a perfect crystal's. Glassy ones have 0.15 to 0.4 of it, and some lie between.", "The hybrid's gaps of these glasses can miss those of real films by about 2 eV either way. Silica's is 9.9 eV against a measured 8.9 (Afanas'ev and Stesmans, 2000)."], "this_stack": {"electron_barrier_ev": 1.223, "hole_barrier_ev": 3.18, "r2scan_gap_at_one_k_point_ev": 0.89}, "mean_of_all_stacks": {"electron_barrier_ev": 1.194, "hole_barrier_ev": 3.208, "percent_with_a_gap": 100.0}, "partly_crystallised": false, "strongest_bragg_peak_of_the_cations": 0.205, "mean_atom_of_the_channel_faces": {"bonds_to_insulator_anions": 2.062, "bonds_to_insulator_cations": 0.0, "bonds_along_the_face": 0.0, "share_with_under_four_bonds": 0.062}, "largest_force_left_ev_angstrom": 0.155, "quench_ps": 15.0, "structure_from_learned_potential": {"lattice_angstrom": [[11.361, 0.0, 0.0], [0.0, 11.361, 0.0], [0.0, 0.0, 32.548]], "sites_fractional": [["Ge", 0.9889, 0.9777, 0.4421], ["Ge", 0.271, 0.2738, 0.4553], ["Ge", 0.0278, 0.5115, 0.4313], ["Ge", 0.2336, 0.7183, 0.4384], ["Ge", 0.5286, 0.0312, 0.4431], ["Ge", 0.7508, 0.2392, 0.4333], ["Ge", 0.4995, 0.4755, 0.4378], ["Ge", 0.7755, 0.7692, 0.4359], ["Ge", 0.1458, 0.3645, 0.3945], ["Ge", 0.3728, 0.1371, 0.4], ["Ge", 0.1312, 0.8723, 0.3961], ["Ge", 0.3858, 0.6225, 0.3952], ["Ge", 0.6301, 0.3703, 0.3901], ["Ge", 0.8924, 0.123, 0.394], ["Ge", 0.6261, 0.8808, 0.3964], ["Ge", 0.8834, 0.6273, 0.3919], ["Ge", 0.0081, 0.2545, 0.3504], ["Ge", 0.2558, 0.0036, 0.3533], ["Ge", 0.0042, 0.7551, 0.3493], ["Ge", 0.256, 0.5009, 0.3503], ["Ge", 0.4975, 0.2465, 0.3498], ["Ge", 0.7532, 0.0027, 0.3512], ["Ge", 0.5041, 0.7541, 0.3516], ["Ge", 0.7531, 0.5037, 0.3498], ["Ge", 0.125, 0.125, 0.3054], ["Ge", 0.375, 0.375, 0.3054], ["Ge", 0.125, 0.625, 0.3054], ["Ge", 0.375, 0.875, 0.3054], ["Ge", 0.625, 0.125, 0.3054], ["Ge", 0.875, 0.375, 0.3054], ["Ge", 0.625, 0.625, 0.3054], ["Ge", 0.875, 0.875, 0.3054], ["Ge", 0.0, 0.0, 0.2618], ["Ge", 0.25, 0.25, 0.2618], ["Ge", 0.0, 0.5, 0.2618], ["Ge", 0.25, 0.75, 0.2618], ["Ge", 0.5, 0.0, 0.2618], ["Ge", 0.75, 0.25, 0.2618], ["Ge", 0.5, 0.5, 0.2618], ["Ge", 0.75, 0.75, 0.2618], ["Ge", 0.125, 0.375, 0.2182], ["Ge", 0.375, 0.125, 0.2182], ["Ge", 0.125, 0.875, 0.2182], ["Ge", 0.375, 0.625, 0.2182], ["Ge", 0.625, 0.375, 0.2182], ["Ge", 0.875, 0.125, 0.2182], ["Ge", 0.625, 0.875, 0.2182], ["Ge", 0.875, 0.625, 0.2182], ["Ge", 0.0, 0.25, 0.1745], ["Ge", 0.25, 0.0, 0.1745], ["Ge", 0.0, 0.75, 0.1745], ["Ge", 0.25, 0.5, 0.1745], ["Ge", 0.5, 0.25, 0.1745], ["Ge", 0.75, 0.0, 0.1745], ["Ge", 0.5, 0.75, 0.1745], ["Ge", 0.75, 0.5, 0.1745], ["Ge", 0.125, 0.125, 0.1309], ["Ge", 0.375, 0.375, 0.1309], ["Ge", 0.125, 0.625, 0.1309], ["Ge", 0.375, 0.875, 0.1309], ["Ge", 0.625, 0.125, 0.1309], ["Ge", 0.875, 0.375, 0.1309], ["Ge", 0.625, 0.625, 0.1309], ["Ge", 0.875, 0.875, 0.1309], ["Ge", 0.0054, 0.9915, 0.0856], ["Ge", 0.2511, 0.2529, 0.088], ["Ge", 0.9902, 0.5083, 0.0868], ["Ge", 0.2532, 0.7519, 0.0861], ["Ge", 0.4932, 0.0013, 0.0879], ["Ge", 0.7504, 0.2518, 0.085], ["Ge", 0.5076, 0.4889, 0.085], ["Ge", 0.7547, 0.7474, 0.0862], ["Ge", 0.1157, 0.3769, 0.0495], ["Ge", 0.3772, 0.1326, 0.0435], ["Ge", 0.1399, 0.8776, 0.0378], ["Ge", 0.377, 0.6176, 0.0466], ["Ge", 0.6343, 0.3721, 0.0341], ["Ge", 0.8727, 0.1149, 0.0459], ["Ge", 0.6117, 0.8635, 0.0488], ["Ge", 0.8814, 0.6347, 0.0364], ["Ge", 0.0152, 0.2317, 0.0078], ["Ge", 0.2376, 0.0408, 0.9957], ["Ge", 0.0392, 0.7383, 0.9896], ["Ge", 0.2299, 0.5101, 0.0076], ["Ge", 0.5243, 0.2111, 0.9942], ["Ge", 0.7239, 0.9975, 0.0089], ["Ge", 0.5164, 0.7193, 0.0025], ["Ge", 0.7417, 0.5281, 0.9896], ["O", 0.0294, 0.7621, 0.831], ["O", 0.1053, 0.1537, 0.8371], ["Ti", 0.8698, 0.2472, 0.9233], ["Ti", 0.173, 0.6818, 0.8045], ["O", 0.6279, 0.6408, 0.5648], ["O", 0.1346, 0.1461, 0.5639], ["O", 0.8091, 0.5052, 0.9422], ["O", 0.3142, 0.3877, 0.5473], ["Ti", 0.3117, 0.4096, 0.7888], ["O", 0.8055, 0.8599, 0.6538], ["O", 0.2244, 0.7458, 0.9065], ["O", 0.4584, 0.0418, 0.7606], ["O", 0.1237, 0.6169, 0.4551], ["Ti", 0.5634, 0.0626, 0.5467], ["O", 0.7331, 0.6755, 0.8794], ["O", 0.773, 0.5725, 0.6299], ["O", 0.7108, 0.2777, 0.9393], ["O", 0.773, 0.2976, 0.4831], ["O", 0.1706, 0.5866, 0.8503], ["O", 0.4799, 0.6339, 0.7164], ["O", 0.8659, 0.2463, 0.7092], ["Ti", 0.6414, 0.323, 0.5192], ["Ti", 0.0644, 0.813, 0.8894], ["Ti", 0.6442, 0.7155, 0.8376], ["O", 0.503, 0.4128, 0.9126], ["O", 0.1634, 0.4107, 0.9122], ["O", 0.1912, 0.8801, 0.7145], ["O", 0.4342, 0.7726, 0.9611], ["O", 0.4466, 0.8653, 0.7192], ["Ti", 0.3154, 0.9709, 0.728], ["Ti", 0.9921, 0.1282, 0.7997], ["Ga", 0.8122, 0.8044, 0.7074], ["O", 0.6595, 0.3991, 0.8566], ["O", 0.1381, 0.5352, 0.6818], ["Ga", 0.692, 0.4903, 0.5901], ["O", 0.5136, 0.7847, 0.7935], ["O", 0.1339, 0.2575, 0.6866], ["O", 0.7546, 0.8095, 0.8117], ["Ti", 0.7087, 0.0685, 0.8495], ["Ti", 0.3874, 0.0875, 0.9015], ["Ti", 0.826, 0.3611, 0.8379], ["O", 0.4737, 0.4371, 0.7583], ["O", 0.2951, 0.7646, 0.4844], ["Ti", 0.1658, 0.5771, 0.9041], ["O", 0.1464, 0.9424, 0.8765], ["O", 0.4107, 0.7829, 0.5635], ["O", 0.3148, 0.5886, 0.787], ["Ti", 0.0728, 0.011, 0.5463], ["O", 0.7445, 0.4035, 0.7836], ["O", 0.714, 0.7189, 0.4814], ["Ti", 0.3875, 0.7823, 0.9083], ["Ti", 0.7985, 0.2191, 0.5969], ["O", 0.5972, 0.585, 0.8072], ["Ti", 0.2116, 0.4028, 0.6736], ["Ti", 0.4572, 0.1346, 0.8073], ["O", 0.2372, 0.3743, 0.7388], ["Ti", 0.7591, 0.5341, 0.6817], ["O", 0.5835, 0.4871, 0.4843], ["O", 0.1896, 0.3739, 0.8258], ["O", 0.6071, 0.9314, 0.5718], ["O", 0.8967, 0.4939, 0.7162], ["Ga", 0.4352, 0.2931, 0.5569], ["O", 0.5979, 0.0082, 0.814], ["O", 0.3685, 0.4226, 0.6687], ["Ga", 0.9109, 0.3942, 0.5189], ["O", 0.9253, 0.2883, 0.7963], ["O", 0.3101, 0.3972, 0.9806], ["O", 0.6174, 0.0877, 0.9842], ["O", 0.6358, 0.4427, 0.6893], ["O", 0.6598, 0.1161, 0.4437], ["O", 0.7106, 0.6744, 0.705], ["O", 0.3463, 0.2411, 0.7841], ["O", 0.8809, 0.8714, 0.4551], ["O", 0.7177, 0.9785, 0.8937], ["Ti", 0.1944, 0.4709, 0.5669], ["O", 0.43, 0.9263, 0.8954], ["Ti", 0.6066, 0.2871, 0.8982], ["O", 0.9624, 0.2087, 0.6304], ["O", 0.249, 0.8302, 0.8086], ["O", 0.0848, 0.6344, 0.7638], ["O", 0.0636, 0.4209, 0.5421], ["O", 0.0084, 0.8372, 0.9472], ["Ti", 0.3365, 0.3712, 0.9269], ["O", 0.568, 0.3957, 0.5659], ["O", 0.665, 0.8794, 0.7249], ["O", 0.0366, 0.028, 0.4898], ["Ga", 0.6746, 0.5977, 0.5127], ["O", 0.3009, 0.1117, 0.7021], ["O", 0.936, 0.4516, 0.4679], ["O", 0.9061, 0.8691, 0.7513], ["O", 0.7647, 0.0889, 0.6286], ["O", 0.0102, 0.6425, 0.9066], ["O", 0.9825, 0.0098, 0.6799], ["O", 0.9654, 0.3016, 0.8805], ["O", 0.6228, 0.6274, 0.9789], ["Ga", 0.0574, 0.2698, 0.587], ["O", 0.1596, 0.3812, 0.6154], ["O", 0.1222, 0.1409, 0.984], ["O", 0.6863, 0.1832, 0.552], ["Ti", 0.911, 0.8685, 0.8124], ["Ti", 0.1378, 0.294, 0.8688], ["Ga", 0.4655, 0.6344, 0.7739], ["Ti", 0.2738, 0.7665, 0.5411], ["O", 0.9035, 0.093, 0.9315], ["O", 0.4904, 0.6913, 0.8737], ["Ti", 0.2225, 0.1991, 0.7403], ["O", 0.0459, 0.969, 0.7995], ["O", 0.5337, 0.1519, 0.8736], ["O", 0.8477, 0.0438, 0.8184], ["O", 0.5115, 0.2569, 0.5036], ["O", 0.7439, 0.3481, 0.6164], ["Ti", 0.8521, 0.9454, 0.9242], ["O", 0.461, 0.2247, 0.9436], ["Ti", 0.9911, 0.1796, 0.6862], ["O", 0.3407, 0.0665, 0.8445], ["O", 0.9119, 0.2688, 0.5563], ["O", 0.9138, 0.8787, 0.8765], ["O", 0.2806, 0.2346, 0.8954], ["O", 0.2146, 0.628, 0.5623], ["Ti", 0.2026, 0.9763, 0.8243], ["Ti", 0.5867, 0.4012, 0.8019], ["O", 0.5458, 0.7646, 0.6408], ["O", 0.1789, 0.8933, 0.5508], ["O", 0.5114, 0.0043, 0.4955], ["O", 0.7715, 0.4757, 0.5368], ["O", 0.9454, 0.3073, 0.9677], ["O", 0.9532, 0.9732, 0.5818], ["Ga", 0.462, 0.5312, 0.8756], ["Ga", 0.0346, 0.8817, 0.7141], ["O", 0.4496, 0.1424, 0.5743], ["O", 0.1435, 0.6127, 0.9753], ["Ga", 0.0265, 0.6011, 0.7135], ["O", 0.4337, 0.4269, 0.8334], ["Ga", 0.4833, 0.471, 0.7024], ["O", 0.9698, 0.7396, 0.6928], ["Ga", 0.5596, 0.7809, 0.5842], ["Ti", 0.8779, 0.9805, 0.6323], ["Ti", 0.5581, 0.7663, 0.6934], ["O", 0.3689, 0.3987, 0.449], ["Ga", 0.8589, 0.5881, 0.8971], ["O", 0.5757, 0.2424, 0.7995], ["Ga", 0.8635, 0.3588, 0.7481], ["O", 0.306, 0.0338, 0.9477], ["O", 0.0575, 0.1558, 0.7478], ["O", 0.7615, 0.2167, 0.8683], ["Ti", 0.5639, 0.915, 0.7668], ["O", 0.8801, 0.4974, 0.8509], ["O", 0.7843, 0.8984, 0.9726], ["O", 0.3341, 0.5403, 0.9125], ["O", 0.2408, 0.0487, 0.7712]]}, "structure_after_r2scan": {"lattice_angstrom": [[11.361, 0.0, 0.0], [0.0, 11.361, 0.0], [0.0, 0.0, 32.548]], "sites_fractional": [["Ge", 0.9808, 0.9753, 0.4404], ["Ge", 0.318, 0.2829, 0.4823], ["Ge", 0.0258, 0.4992, 0.431], ["Ge", 0.2231, 0.7137, 0.4373], ["Ge", 0.514, 0.0354, 0.4414], ["Ge", 0.7397, 0.2404, 0.4311], ["Ge", 0.4886, 0.4812, 0.4358], ["Ge", 0.7704, 0.7657, 0.4344], ["Ge", 0.1523, 0.3514, 0.3941], ["Ge", 0.352, 0.1465, 0.3967], ["Ge", 0.1254, 0.8709, 0.3964], ["Ge", 0.3776, 0.6258, 0.3943], ["Ge", 0.6214, 0.3732, 0.3897], ["Ge", 0.8873, 0.1247, 0.3947], ["Ge", 0.6206, 0.8805, 0.3947], ["Ge", 0.8818, 0.6215, 0.3905], ["Ge", 0.0065, 0.2529, 0.3497], ["Ge", 0.251, 0.0005, 0.3517], ["Ge", 0.0023, 0.7527, 0.3489], ["Ge", 0.2526, 0.4969, 0.35], ["Ge", 0.4933, 0.2446, 0.3491], ["Ge", 0.7512, 0.0033, 0.351], ["Ge", 0.5004, 0.7528, 0.3502], ["Ge", 0.7496, 0.5008, 0.3488], ["Ge", 0.125, 0.125, 0.3054], ["Ge", 0.375, 0.375, 0.3054], ["Ge", 0.125, 0.625, 0.3054], ["Ge", 0.375, 0.875, 0.3054], ["Ge", 0.625, 0.125, 0.3054], ["Ge", 0.875, 0.375, 0.3054], ["Ge", 0.625, 0.625, 0.3054], ["Ge", 0.875, 0.875, 0.3054], ["Ge", 0.0, 0.0, 0.2618], ["Ge", 0.25, 0.25, 0.2618], ["Ge", 0.0, 0.5, 0.2618], ["Ge", 0.25, 0.75, 0.2618], ["Ge", 0.5, 0.0, 0.2618], ["Ge", 0.75, 0.25, 0.2618], ["Ge", 0.5, 0.5, 0.2618], ["Ge", 0.75, 0.75, 0.2618], ["Ge", 0.125, 0.375, 0.2182], ["Ge", 0.375, 0.125, 0.2182], ["Ge", 0.125, 0.875, 0.2182], ["Ge", 0.375, 0.625, 0.2182], ["Ge", 0.625, 0.375, 0.2182], ["Ge", 0.875, 0.125, 0.2182], ["Ge", 0.625, 0.875, 0.2182], ["Ge", 0.875, 0.625, 0.2182], ["Ge", 0.0, 0.25, 0.1745], ["Ge", 0.25, 0.0, 0.1745], ["Ge", 0.0, 0.75, 0.1745], ["Ge", 0.25, 0.5, 0.1745], ["Ge", 0.5, 0.25, 0.1745], ["Ge", 0.75, 0.0, 0.1745], ["Ge", 0.5, 0.75, 0.1745], ["Ge", 0.75, 0.5, 0.1745], ["Ge", 0.125, 0.125, 0.1309], ["Ge", 0.375, 0.375, 0.1309], ["Ge", 0.125, 0.625, 0.1309], ["Ge", 0.375, 0.875, 0.1309], ["Ge", 0.625, 0.125, 0.1309], ["Ge", 0.875, 0.375, 0.1309], ["Ge", 0.625, 0.625, 0.1309], ["Ge", 0.875, 0.875, 0.1309], ["Ge", 0.0028, 0.9936, 0.0862], ["Ge", 0.2491, 0.2548, 0.0879], ["Ge", 0.9886, 0.5085, 0.0875], ["Ge", 0.2547, 0.7519, 0.0875], ["Ge", 0.4922, 0.0025, 0.0876], ["Ge", 0.7476, 0.2524, 0.0846], ["Ge", 0.5063, 0.4898, 0.0848], ["Ge", 0.7518, 0.7495, 0.0861], ["Ge", 0.1102, 0.3759, 0.0487], ["Ge", 0.3738, 0.1339, 0.0429], ["Ge", 0.1418, 0.8796, 0.0408], ["Ge", 0.3744, 0.6182, 0.046], ["Ge", 0.6297, 0.373, 0.0325], ["Ge", 0.8681, 0.1136, 0.0446], ["Ge", 0.6094, 0.8656, 0.0469], ["Ge", 0.8757, 0.6325, 0.0368], ["Ge", 0.0075, 0.232, 0.0068], ["Ge", 0.2309, 0.0437, 0.9967], ["Ge", 0.0424, 0.7345, 0.9974], ["Ge", 0.224, 0.5109, 0.0081], ["Ge", 0.5171, 0.2137, 0.9929], ["Ge", 0.7188, 0.9996, 0.0059], ["Ge", 0.5096, 0.7225, 0.0012], ["Ge", 0.7348, 0.5317, 0.9893], ["O", 0.9775, 0.7472, 0.8153], ["O", 0.0808, 0.1574, 0.8359], ["Ti", 0.85, 0.2547, 0.9218], ["Ti", 0.1282, 0.6806, 0.802], ["O", 0.6148, 0.6389, 0.5633], ["O", 0.1197, 0.1279, 0.5651], ["O", 0.8007, 0.5115, 0.9411], ["O", 0.2995, 0.3658, 0.5403], ["Ti", 0.2848, 0.4156, 0.7859], ["O", 0.7832, 0.8633, 0.651], ["O", 0.2077, 0.7469, 0.9055], ["O", 0.4285, 0.0437, 0.7568], ["O", 0.1154, 0.6094, 0.4545], ["Ti", 0.55, 0.0591, 0.5467], ["O", 0.7102, 0.6816, 0.8768], ["O", 0.7571, 0.5715, 0.629], ["O", 0.6925, 0.29, 0.9376], ["O", 0.7538, 0.2965, 0.4828], ["O", 0.1353, 0.5894, 0.8482], ["O", 0.4508, 0.6322, 0.715], ["O", 0.8377, 0.2432, 0.7081], ["Ti", 0.6225, 0.3318, 0.5153], ["Ti", 0.0511, 0.8254, 0.9024], ["Ti", 0.6181, 0.7175, 0.8353], ["O", 0.4802, 0.4172, 0.91], ["O", 0.1409, 0.4148, 0.9104], ["O", 0.1623, 0.8747, 0.7147], ["O", 0.4239, 0.7708, 0.959], ["O", 0.4167, 0.8651, 0.716], ["Ti", 0.2857, 0.9689, 0.7266], ["Ti", 0.9641, 0.1317, 0.7996], ["Ga", 0.7826, 0.807, 0.7043], ["O", 0.6321, 0.406, 0.8542], ["O", 0.1026, 0.5268, 0.6748], ["Ga", 0.6785, 0.4899, 0.5891], ["O", 0.4825, 0.7892, 0.7907], ["O", 0.1032, 0.2556, 0.6837], ["O", 0.7202, 0.8163, 0.8085], ["Ti", 0.6745, 0.0849, 0.8426], ["Ti", 0.368, 0.0904, 0.9004], ["Ti", 0.8002, 0.3692, 0.8366], ["O", 0.4475, 0.4294, 0.7553], ["O", 0.283, 0.7554, 0.4846], ["Ti", 0.1436, 0.5809, 0.902], ["O", 0.1267, 0.9485, 0.8784], ["O", 0.3939, 0.782, 0.5624], ["O", 0.2901, 0.5857, 0.7862], ["Ti", 0.0539, 0.996, 0.5452], ["O", 0.717, 0.4061, 0.7817], ["O", 0.7059, 0.7163, 0.4798], ["Ti", 0.3721, 0.7847, 0.9071], ["Ti", 0.778, 0.2166, 0.5931], ["O", 0.5679, 0.5869, 0.8045], ["Ti", 0.1844, 0.3979, 0.6713], ["Ti", 0.4266, 0.1345, 0.8045], ["O", 0.2106, 0.3725, 0.7351], ["Ti", 0.7311, 0.5353, 0.6804], ["O", 0.5734, 0.4867, 0.4834], ["O", 0.1669, 0.3756, 0.8241], ["O", 0.595, 0.9261, 0.5697], ["O", 0.8664, 0.491, 0.7141], ["Ga", 0.4272, 0.2927, 0.5635], ["O", 0.5655, 0.0102, 0.8102], ["O", 0.341, 0.4229, 0.6653], ["Ga", 0.8965, 0.3894, 0.5159], ["O", 0.8993, 0.2928, 0.7948], ["O", 0.2981, 0.4003, 0.9781], ["O", 0.6126, 0.0926, 0.982], ["O", 0.6056, 0.445, 0.6846], ["O", 0.6421, 0.1223, 0.4407], ["O", 0.6821, 0.6758, 0.7032], ["O", 0.318, 0.2406, 0.7812], ["O", 0.8719, 0.8698, 0.4534], ["O", 0.681, 0.9838, 0.8847], ["Ti", 0.1755, 0.458, 0.5623], ["O", 0.4118, 0.9281, 0.8932], ["Ti", 0.5848, 0.2916, 0.8973], ["O", 0.9347, 0.1895, 0.6291], ["O", 0.2088, 0.8269, 0.8087], ["O", 0.0724, 0.6092, 0.7581], ["O", 0.0496, 0.4335, 0.5336], ["O", 0.023, 0.8417, 0.9567], ["Ti", 0.316, 0.3749, 0.9246], ["O", 0.55, 0.3988, 0.5653], ["O", 0.635, 0.8803, 0.7212], ["O", 0.0239, 0.0209, 0.4897], ["Ga", 0.6643, 0.5983, 0.5114], ["O", 0.2675, 0.1092, 0.7004], ["O", 0.9195, 0.4389, 0.4634], ["O", 0.8752, 0.8771, 0.748], ["O", 0.7349, 0.0871, 0.6229], ["O", 0.9905, 0.6579, 0.9063], ["O", 0.9571, 0.0067, 0.6789], ["O", 0.9428, 0.3085, 0.878], ["O", 0.6165, 0.6309, 0.978], ["Ga", 0.0396, 0.2458, 0.5892], ["O", 0.1374, 0.367, 0.6102], ["O", 0.1147, 0.1408, 0.9835], ["O", 0.6654, 0.1872, 0.548], ["Ti", 0.8795, 0.8664, 0.8069], ["Ti", 0.1152, 0.2974, 0.8674], ["Ga", 0.4362, 0.6402, 0.7725], ["Ti", 0.2577, 0.7546, 0.5404], ["O", 0.8761, 0.0983, 0.9245], ["O", 0.4682, 0.6928, 0.871], ["Ti", 0.1953, 0.1976, 0.7394], ["O", 0.0151, 0.9717, 0.8022], ["O", 0.51, 0.1563, 0.8721], ["O", 0.815, 0.0557, 0.8146], ["O", 0.4827, 0.2675, 0.5018], ["O", 0.7258, 0.345, 0.614], ["Ti", 0.8109, 0.9565, 0.915], ["O", 0.4497, 0.2268, 0.9423], ["Ti", 0.964, 0.1742, 0.687], ["O", 0.317, 0.0671, 0.843], ["O", 0.9033, 0.2694, 0.5557], ["O", 0.9018, 0.8724, 0.8789], ["O", 0.2604, 0.2381, 0.894], ["O", 0.2087, 0.6113, 0.5624], ["Ti", 0.173, 0.9754, 0.8247], ["Ti", 0.5584, 0.3992, 0.7997], ["O", 0.5236, 0.7584, 0.6387], ["O", 0.1535, 0.8732, 0.5507], ["O", 0.4986, 0.014, 0.4949], ["O", 0.7549, 0.4702, 0.5352], ["O", 0.9339, 0.3017, 0.9659], ["O", 0.9282, 0.9687, 0.5795], ["Ga", 0.4413, 0.5323, 0.8717], ["Ga", 0.0067, 0.8775, 0.7117], ["O", 0.4389, 0.1403, 0.5759], ["O", 0.1357, 0.6121, 0.9761], ["Ga", 0.9984, 0.5941, 0.7098], ["O", 0.4085, 0.4246, 0.8306], ["Ga", 0.4546, 0.4703, 0.7002], ["O", 0.9399, 0.7355, 0.6925], ["Ga", 0.5428, 0.7773, 0.5826], ["Ti", 0.8548, 0.9849, 0.6297], ["Ti", 0.5287, 0.7643, 0.6915], ["O", 0.3571, 0.4083, 0.4505], ["Ga", 0.839, 0.5994, 0.8958], ["O", 0.5539, 0.2379, 0.7995], ["Ga", 0.8351, 0.3577, 0.7466], ["O", 0.2944, 0.0356, 0.9474], ["O", 0.0304, 0.1559, 0.7469], ["O", 0.7357, 0.2266, 0.8662], ["Ti", 0.5343, 0.9179, 0.7634], ["O", 0.8545, 0.5054, 0.8501], ["O", 0.7713, 0.906, 0.9659], ["O", 0.3108, 0.5414, 0.9074], ["O", 0.2128, 0.0462, 0.7706]]}, "definitions": "The barrier for holes is the channel's valence edge less the insulator's, and that for electrons is the insulator's conduction edge less the channel's. By our own rule, the glass's valence edge passes over one filled level for every 20 anions, which in oxides usually puts it 0.2 to 0.7 eV under the highest, and with nitrogen can put it further. Its conduction edge passes over up to as many empty levels that are spread over fewer than ten atoms.", "run_times": ["r²SCAN and HSE06 on the channel's crystal in our DFT code (8 atoms): 44 s on 16 vCPUs (Intel Xeon).", "melt, quench and vibrations of the glass with PET-MAD, 6 runs (114 atoms): 1,503 to 3,183 s each on 4 vCPUs (AMD EPYC, Intel Xeon).", "r²SCAN relaxation of the glass in our DFT code, 6 runs (114 atoms): 190 to 636 s each on 16 vCPUs (AMD EPYC).", "levels of the glass in our DFT code, once with HSE06 and twice with dielectric-dependent PBE0, 6 runs (114 atoms): 344 to 808 s each on 16 vCPUs (AMD EPYC).", "melt and quench of the insulator on the channel with PET-MAD, 10 runs (238 atoms): 566 to 1,295 s each on 16 vCPUs (AMD EPYC, Intel Xeon).", "r²SCAN relaxation of the stack in our DFT code, 10 runs (238 atoms): 259 to 863 s each on 16 vCPUs (AMD EPYC, Intel Xeon)."]}